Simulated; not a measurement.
{"material": "amorphous C₄₈Si₃₉N₁₃ at 2.506 g/cm³", "nominal_atomic_percent": {"C": 48.0, "N": 13.0, "Si": 39.0}, "how_its_cells_were_made": "Learned potentials (NEPs) cooled 6 melts of about 100 atoms (starting temperature 3800 to 4200 K) at 8.4 to 9.3 K/ps, at the stated density. Of several coolings of each, the amorphous one of lowest energy was annealed by the learned potential PET-MAD. The amorphous ones were 6 from NEP89. VASP, in r²SCAN+rVV10 without spin, then relaxed each glass's atoms at 0 K. Springs hindered gas molecules from forming while it was hot. The density is an input. So fast a quench leaves far more dangling bonds than a real film has, and the composition may really crystallise or unmix.", "cells": 6, "density": {"method": "It's an input.", "g_per_cm3": 2.51}, "pressure": {"method": "The static pressure at that density, in r²SCAN+rVV10 by our DFT code.", "known_error": "It was within 1.5 GPa of VASP's in 19 films. It depends on the quench, and isn't a prediction of a deposited film's stress.", "gpa": -5.2}, "thermal_conductivity": {"method": "Calculated by the harmonic theory of Allen and Feldman, in r²SCAN+rVV10 without spin, by our plane-wave PAW DFT code. That relaxed each cell's atoms again at its volume, to 0.003 eV/Å, and found its force constants by perturbation theory, at 500 eV and the k-point (¼, ¼, ¼). They were interpolated to 4×4×4 wavevectors. The long-ranged forces of the Born charges are left out in every cell, where the filled and empty levels at that k-point, which may be a defect's, lie within 0.5 eV, and the levels there are smeared by 0.05 eV. A mode's diffusivity sums its couplings to the others by the heat flux, and we gave that sum's delta function a Gaussian's standard deviation of 1.7 to 1.8 meV, which is four spacings of the lower half of the modes. The modes have Bose–Einstein statistics, and the structure is frozen at every temperature. Anharmonicity, the long free paths of sound waves, any electrons' heat and a film's interfaces are left out.", "known_error": "It failed its check, and can read far too low. For 17 films of silicon nitride, silicon and carbon at room temperature, it gave a median 0.7 of the measured value, and 0.4 to 1.0 for eight in ten. It told them apart no better than one constant does. Hydrogenated silicon came out at a third of the measured value, and a bulk diamond-like carbon at under a tenth. Three carbon films read 0.8 to 1.5 at room temperature, and 0.4 to 0.9 at 100 K.", "numerical_tests": "In tests on ten networks' cells, more k-points moved the value at 300 K by 1% or less, and the Born charges' forces by up to 3%. Twice the atoms raised silicon's by 11%. VASP's force constants, with our own sum, agreed within about 1% in one cell.", "cautions": ["Some of these results are doubtful; see the notes after them."], "at_300_k_w_per_m_k": 1.16, "its_standard_error_over_the_cells": 0.03, "by_cell_at_300_k_w_per_m_k": {"1": 1.08, "2": 1.12, "3": 1.23, "4": 1.12, "5": 1.21, "6": 1.2}, "thermal_diffusivity_at_300_k_mm2_per_s": 0.596, "by_temperature_w_per_m_k": {"100 K": 0.482, "150 K": 0.753, "200 K": 0.943, "250 K": 1.07, "300 K": 1.16, "400 K": 1.27, "500 K": 1.32, "600 K": 1.36}, "notes_on_the_results": {"cautions": ["In cells 2, 3 and 5, halving or doubling the Gaussian changes the value at 300 K by 11 to 12%.", "In every cell, halving or doubling the Gaussian changes the value at 100 K by 16 to 24%."]}}, "minimum_thermal_conductivity": {"method": "Cahill and Pohl's formula, for comparison, with the speeds of sound from Voigt's averages of VASP's r²SCAN+rVV10 elastic constants. For those a learned potential proposed how the ions follow a strain.", "known_error": "For 17 films, the value at 300 K was a median 0.75 of the measured one, and 0.55 to 1.5 for eight in ten. It told them apart no better than one constant does.", "longitudinal_and_transverse_speeds_km_per_s": [9.7, 5.75], "at_300_k_w_per_m_k": 1.5, "at_high_temperature_w_per_m_k": 2.2}, "thermodynamics": {"method": "Our harmonic sums over the same r²SCAN+rVV10 modes of our DFT code, at constant volume.", "known_error": "They weren't checked against measurements. They leave out anharmonicity, expansion, the glass transition and the configurational entropy.", "heat_capacity_j_per_g_k": {"100 K": 0.183, "150 K": 0.359, "200 K": 0.523, "250 K": 0.662, "300 K": 0.776, "400 K": 0.942, "500 K": 1.05, "600 K": 1.12}, "vibrational_entropy_at_300_k_j_per_k_and_mole_of_atoms": 10.7, "zero_point_energy_mev_per_atom": 108.0}, "vibrations": {"method": "Our sums over the same harmonic r²SCAN+rVV10 modes and Allen–Feldman diffusivities of our DFT code, with the cells pooled. A participation ratio is 1 where all atoms share a mode's energy equally.", "known_error": "They weren't checked against measurements. In four cells of various glasses, VASP's wavenumbers agreed within about 5 cm⁻¹ (root mean square). So small a cell describes the lowest band poorly, and overstates a localised mode's participation ratio.", "columns": ["per cent of the modes", "their mean diffusivity in mm²/s", "per cent of the conductivity at 300 K", "their mean participation ratio at Γ"], "by_wavenumber_per_cm": {"0 to 200": [7.6, 1.464, 31.4, 0.43], "200 to 400": [27.2, 0.717, 47.8, 0.46], "400 to 600": [23.9, 0.385, 17.4, 0.41], "600 to 800": [18.6, 0.11, 2.6, 0.2], "800 to 1000": [14.0, 0.065, 0.7, 0.1], "1000 to 1200": [3.7, 0.014, 0.0, 0.04], "1200 to 1400": [2.3, 0.003, 0.0, 0.03], "1400 to 1600": [1.3, 0.006, 0.0, 0.03], "1600 to 1800": [0.4, 0.001, 0.0, 0.02], "1800 to 2000": [0.8, 0.013, 0.0, 0.03], "2000 to 2200": [0.1, 0.0, 0.0, 0.02]}}, "run_times": ["r²SCAN+rVV10 relaxation, perturbation theory and Allen–Feldman sums in our DFT code, 6 runs (97 to 103 atoms): 415 to 553 s each on 16 vCPUs (AMD EPYC)."]}